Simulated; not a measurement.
{"formula": "Ni3Sb", "space_group": "Pmmn", "property": "surface energy and work function", "of": {"face": "(0 0 1)", "termination": "NiSb, with 2 Ni at 0.65 Å beneath it as cut"}, "method": {"name": "r²SCAN on a slab", "program": "dft", "known_error": "In our r²SCAN tests, work functions were 0.2 eV too low on average and up to 0.7 (37 faces of 16 crystals), and five elements' mean surface energies within 21% of measurement; compounds' are untested."}, "notes": ["The slab has no spin, so any moment that Ni would take up at the face is left out.", "The surface stress is rough: in our test on one face of a metal, it went from 0.8 to 1.9 N/m with the mesh and the thickness.", "The cut breaks 35.7 Ni–Sb (2.62 to 2.67 Å) and 17.9 Ni–Ni (2.64 Å) bonds per nm², for the two new faces together.", "The slab is bare and stoichiometric. A learned potential (PET-OMat) chose its cut and starting positions, from which r²SCAN relaxed it. A reconstruction may have been missed, and no other thickness was tried.", "The values leave out spin–orbit coupling.", "The remaining notes are on the crystal's structure and ground state.", "A real form can lie above another if it is made at high pressure or temperature. DFT can also misrank two forms, as r²SCAN puts rutile above anatase, and hcp Co above bcc."], "caution": "The crystal's structure or ground state is in some doubt; see the notes after the results.", "values": {"surface_energy_J_per_m2": 1.13, "work_function_eV": 4.67, "tensile_surface_stress_averaged_over_directions_N_per_m": 3.7, "outer_atoms_move_out_from_slab_middle_A": {"Ni": -0.17, "Sb": 0.09}}, "structure": {"origin_choice": 2, "cell": {"a": 4.244, "b": 5.274, "c": 4.479}, "sites": [["Ni", "2a", 0.25, 0.25, 0.1844], ["Ni", "4e", 0.25, 0.0005, 0.6727], ["Sb", "2b", 0.25, 0.75, 0.1787]], "relaxed_in": "r²SCAN", "starting_structure": "a measured one from the Crystallography Open Database", "slab": {"atoms": 24, "thickness_A": 13.4, "surface_cell": {"a": 4.24, "b": 5.27, "gamma": 90.0}}}, "ground_state": {"method": "r²SCAN", "program": "dft", "energy_above_hull_meV_per_atom": 27, "magnetic_order": "none"}, "notes_on_the_results": {"notes": ["The remaining notes are on the crystal's structure and ground state.", "Another structure of this formula, one built by analogy with a form of Pt₃Sb, in space group I4/mmm, lies 7 meV per atom below the crystal."]}, "run_times": {"this_property": ["The learned potential PET-OMat, first guess at the structure, which DFT may not use (8 atoms): 10 s on 4 vCPUs (AMD EPYC).", "The learned potential PET-OMat, screening and relaxations of candidate slabs, 4 runs (at most 112 atoms): from 34 s (1 face) to 2.2 min (12 faces) on 16 vCPUs, summing to 4.1 min.", "r²SCAN relaxation in a fixed cell, 5 runs (cell with vacuum): from 20 s (24 atoms, 63 k-points, 3 steps) to 1.8 min (48 atoms, 45 k-points, 4 steps) on 16 vCPUs (AMD EPYC), summing to 4.5 min.", "r²SCAN single point, 7 runs: from 12 s (8 atoms, 13×13×13 k-mesh) to 2.1 min (48 atoms, 91 k-points, cell with vacuum) on 16 vCPUs (AMD EPYC), summing to 6.0 min.", "r²SCAN single point, 2 runs (8 atoms): 36 s (2,145 k-points) and 43 s (2,288 k-points) on 4 vCPUs (Intel Xeon 6975P-C).", "Together these used 4.0 vCPU-hours.", "These runs were for 5 cuts of its faces together."]}}